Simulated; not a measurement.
{"series": "CH3CH(CH3)NC(CH3)NC(CH2)CH3*, on the clean faces of conductors", "what_changes": "the face", "about": "These values are gathered from the members' own records, and the series may have further members that aren't given here. A pair of members is compared in the methods that have both. The methods disagree on it if two put it in opposite orders, each by more than any stated margin, and it's otherwise too close to tell if one is within that margin. Signs are counted likewise. A percentage is null where the mean size is within the margin. Agreement between methods doesn't show that they're right.", "quantities": [{"quantity": "the energy of 8 CH4(g) + 2 NH3(g) → CH3CH(CH3)NC(CH3)NC(CH2)CH3* + 11.5 H2(g), in eV", "methods_and_checks": ["Plane-wave PAW DFT. rev-vdW-DF2 made the structures and vibrations, from starts that learned potentials proposed, and r²SCAN+rVV10, optB88-vdW and RPBE are single points on those structures. optB88-vdW is close kin to rev-vdW-DF2, so their agreement shows little, and RPBE has no dispersion, so it binds large fragments too weakly. A star marks what is adsorbed. Each fragment is alone in its cell on a clean face, where a film that grows is crowded and rough. Energies are electronic, with no zero-point energy unless they say so. Against 9 binding energies of H, O and small molecules on Ru, Rh and Ir, derived from measurements, the mean absolute error was 0.33 eV (29% of the mean size) in rev-vdW-DF2, 0.49 (43%) in r²SCAN+rVV10, 0.33 (29%) in optB88-vdW and 0.29 (25%) in RPBE. In rev-vdW-DF2, all of them were too strong. RPBE's error is mostly that of NH₃ and two alkanes, which it binds too weakly or not at all. In rev-vdW-DF2, 7 differences between them of over 0.2 eV (0.61 on average) were 25% off, and 100% had the right sign. So rev-vdW-DF2 missed our pass mark (0.2 eV and 25%, with differences under 50% off and 85% right in sign). Trends between faces are barely tested. No measured case had a halogen, a precursor or a large ligand, or was on Mo or a compound."], "members": [{"member": "CoSi(100)", "rev-vdW-DF2": 5.08, "r²SCAN+rVV10": 5.84, "optB88-vdW": 4.93, "RPBE": 8.49}, {"member": "Cu(111)", "rev-vdW-DF2": 6.91, "r²SCAN+rVV10": 7.45, "optB88-vdW": 6.71, "RPBE": 10.41}, {"member": "δ-Ni₂Si(100)", "rev-vdW-DF2": 5.63, "r²SCAN+rVV10": 6.37, "optB88-vdW": 5.52, "RPBE": 9.06}, {"member": "θ-CuAl₂(001)", "rev-vdW-DF2": 5.5, "r²SCAN+rVV10": 6.42, "optB88-vdW": 5.22, "RPBE": 8.79}], "agreement": {"margin": 0.05, "all methods but RPBE": {"on_each_member's_sign": {"agree": 4, "disagree": 0}, "on_each_pair's_order": {"agree": 5, "disagree": 0, "too_close_to_tell": 1}}, "all methods": {"on_each_member's_sign": {"agree": 4, "disagree": 0}, "on_each_pair's_order": {"agree": 5, "disagree": 0, "too_close_to_tell": 1}}, "r²SCAN+rVV10 against rev-vdW-DF2": {"on_each_member's_sign": {"agree": 4, "disagree": 0}, "on_each_pair's_order": {"agree": 5, "disagree": 0, "too_close_to_tell": 1}, "mean_difference": 0.74, "mean_absolute_difference_as_percent_of_the_mean_size": 12.8, "mean_absolute_difference_in_changes_between_members_as_percent_of_their_mean_size": 20.6}, "optB88-vdW against rev-vdW-DF2": {"on_each_member's_sign": {"agree": 4, "disagree": 0}, "on_each_pair's_order": {"agree": 6, "disagree": 0}, "mean_difference": -0.185, "mean_absolute_difference_as_percent_of_the_mean_size": 3.2, "mean_absolute_difference_in_changes_between_members_as_percent_of_their_mean_size": 10.0}, "RPBE against rev-vdW-DF2": {"on_each_member's_sign": {"agree": 4, "disagree": 0}, "on_each_pair's_order": {"agree": 6, "disagree": 0}, "mean_difference": 3.41, "mean_absolute_difference_as_percent_of_the_mean_size": 59.0, "mean_absolute_difference_in_changes_between_members_as_percent_of_their_mean_size": 11.6}}}]}